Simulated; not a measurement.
{"material": "amorphous SiO₂/largely crystalline HfO₂ with an oxide layer of 75% Yb and 25% Ba", "family": "dipole layers between amorphous silica and largely crystalline hafnia", "design": {"dopant": "Ba", "codopant": "Yb", "share": 75}, "added_cations_1e14_per_cm2": {"Ba": 1.81, "Yb": 5.44}, "method": "Learned potentials made this structure. NEP89 quenched the two films, and PET-MAD relaxed them, and then, with every mass set to 25 u, melted the middle of the stack at 5000 K, held it at 3200 K for 4.5 ps, cooled it to 1400 K in 9 ps and then to 100 K, and relaxed it. r²SCAN in VASP at 420 eV (PAW, Γ point, dipole correction) then relaxed it for up to 12 steps, towards 0.12 eV/Å. Atoms tagged 0 stayed where the potentials put them, and those tagged 2 moved as one body. A threshold shift is the vacuum step of a blank, which is the same stack with a layer of HfO₂, less this stack's. The learned potential is poor for open 4f shells, so it melted Lu in place of Yb, and only the DFT relaxation tells the two apart. There Yb is trivalent, with its 4f electrons held in the core, so their levels are left out of the gap. Our DFT code has no PAW file of Eu, Gd or Yb with 4f in the core, so VASP calculated these cells. The undoped ones are our DFT code's.", "check_against_measurements": "This method missed its check: for six elements, differences between mean shifts were 0.32 V off, where 0.25 was allowed and predicting no change gives 0.44. That supports a large change's direction, and not its size. The other quantities are unchecked. No measured shift was compared for Ba. No measured shift was compared for Yb.", "limits": "There is no silicon channel, gate metal or fixed charge, and the layer was put at the interface by hand. The potentials have no explicit long-range electrostatics. PET-MAD's energies favour large dipoles more than r²SCAN's do, so it probably exaggerates differences between layers. The slab's free faces can set its gap. The melt's height is fixed by an assumed volume for each oxide, which the added thickness mostly repeats.", "note": "This is one small glass. Its step scatters from glass to glass by 0.6 to 1.2 V, depending on the layer, so only the mean of many is a prediction. A state's shares are of its weight inside VASP's PAW spheres, and another division would give other shares.", "zero_of_the_shifts": "The blank only adds HfO₂ to HfO₂, which should shift nothing, yet its vacuum step lies 0.26 ± 0.05 V from that of the stack with no layer, for an unknown cause. So the zero of these shifts is unsure by about that much, and those from the blank were mostly more negative than the measured ones.", "threshold_shift_of_all_cells_V": {"mean": -0.688, "standard_error": 0.084, "cells": 128, "mean_from_the_stack_with_no_layer": -0.423}, "r2SCAN": {"vacuum_step_hafnia_less_silica_eV": -0.757, "slab_gap_eV": 4.266, "highest_filled_state_shares": {"O": 0.88, "Si": 0.0, "Hf": 0.09, "Yb": 0.02, "Ba": 0.01}, "lowest_empty_state_shares": {"O": 0.25, "Si": 0.02, "Hf": 0.57, "Yb": 0.15, "Ba": 0.02}, "threshold_shift_V": 0.023, "largest_force_left_eV_per_angstrom": 0.401, "dopants": {"Ba": {"effective_coordination_number": 3.91, "oxygen_bond_angstrom": 2.649, "share_of_its_oxygens_on_Si": 0.78, "share_of_its_oxygens_on_Hf": 0.33}, "Yb": {"effective_coordination_number": 5.26, "oxygen_bond_angstrom": 2.191, "share_of_its_oxygens_on_Si": 0.48, "share_of_its_oxygens_on_Hf": 0.62}}, "Si_O_Si_bridges": 39, "oxygens_on_one_Si": 18, "O_O_bonds": 0}, "structure_from_the_learned_potentials": {"cell_angstrom": [10.5, 10.5, 29.0], "elements": "O O Si O O O O O O O Si O O O Si Si O O Si Si O O Si Si O O Si O Si Si O Si Si Si Si Si O Si Si O Si O Si O O O O O Si O O O O O O Si O O O O O O O Si O O Si O O O O O O Hf Hf Hf O O O Hf O O O O O Hf O O O Hf Hf Hf O O O Hf O O O O O Hf O O O O O O O Hf O O O O Hf O Hf O O Hf Hf O O O Hf O O O O O Hf O Hf Hf Hf Hf O Hf O O O Hf O Hf O Yb Ba Yb Yb O Ba O O O O Yb Yb O Yb O O O O", "tags": "1010001011010010111101101000001110001111111110101111000010000010000101112211222121112211111212222121121221212212111112122111222222211112111222211111111111111111111", "positions_angstrom": [[8.492, 8.838, 9.895], [10.096, 2.97, 5.959], [1.113, 9.759, 11.215], [10.276, 7.886, 8.082], [8.275, 9.634, 7.439], [0.673, 5.413, 7.201], [8.505, 5.118, 10.165], [6.567, 9.819, 5.294], [0.942, 6.25, 9.646], [0.832, 2.386, 14.404], [7.968, 6.648, 6.308], [5.588, 6.375, 12.841], [10.433, 0.871, 7.504], [6.603, 4.826, 8.3], [6.296, 7.362, 11.799], [10.237, 1.318, 5.949], [2.157, 5.784, 15.074], [8.596, 0.005, 12.034], [8.632, 0.424, 19.15], [1.427, 4.933, 10.45], [8.426, 7.992, 5.452], [3.501, 2.602, 11.121], [5.64, 1.188, 13.958], [3.906, 7.888, 7.858], [3.596, 6.701, 10.913], [9.047, 0.356, 5.324], [1.273, 0.52, 8.334], [5.052, 3.951, 6.478], [8.095, 9.594, 5.826], [8.754, 8.41, 8.391], [6.302, 4.086, 11.053], [3.834, 8.249, 10.785], [3.122, 2.732, 9.562], [2.573, 0.771, 5.795], [4.541, 2.48, 6.929], [5.128, 10.182, 5.959], [2.612, 9.117, 11.5], [7.305, 2.889, 11.823], [8.792, 9.048, 11.476], [7.82, 7.892, 12.187], [6.916, 5.17, 9.874], [5.248, 8.634, 11.573], [3.292, 4.614, 15.039], [2.641, 4.308, 9.527], [1.848, 5.167, 11.971], [2.347, 10.496, 7.23], [6.232, 1.885, 12.546], [4.578, 6.407, 7.709], [9.285, 3.699, 9.922], [0.208, 3.819, 10.678], [6.366, 6.603, 10.333], [8.259, 2.549, 10.467], [7.896, 7.128, 7.877], [5.435, 1.147, 6.641], [3.135, 2.264, 6.133], [9.962, 4.317, 6.921], [9.098, 0.309, 17.617], [4.354, 2.448, 8.536], [2.32, 7.533, 7.619], [6.473, 6.124, 5.951], [8.878, 5.3, 6.198], [1.109, 0.936, 5.114], [4.006, 8.691, 9.25], [0.96, 6.769, 8.094], [9.624, 3.639, 8.368], [4.681, 8.892, 6.844], [5.628, 5.337, 7.102], [1.869, 1.842, 9.063], [3.78, 10.468, 5.035], [10.428, 8.671, 11.665], [8.453, 3.182, 12.916], [0.981, 10.02, 9.597], [5.829, 5.693, 21.954], [7.084, 2.191, 23.536], [0.896, 2.246, 19.803], [6.005, 2.486, 19.897], [8.552, 5.696, 22.141], [5.83, 2.192, 21.954], [5.792, 0.443, 23.911], [5.783, 3.733, 16.517], [5.79, 7.448, 23.91], [1.901, 3.958, 20.059], [2.004, 7.15, 20.26], [0.444, 7.937, 15.322], [0.537, 3.944, 23.902], [9.668, 7.444, 22.429], [10.499, 2.707, 17.886], [7.73, 1.769, 19.15], [4.594, 3.962, 20.328], [1.247, 2.207, 16.391], [5.704, 9.007, 19.618], [7.086, 9.19, 23.536], [9.867, 0.596, 20.192], [3.304, 2.194, 22.15], [5.832, 9.189, 21.952], [9.666, 3.944, 22.428], [0.538, 0.443, 23.903], [2.029, 0.496, 19.998], [8.554, 9.193, 22.142], [7.124, 4.19, 19.796], [5.543, 10.005, 17.813], [4.416, 7.446, 22.44], [6.923, 7.256, 19.051], [8.233, 7.442, 23.959], [2.978, 3.944, 23.962], [4.761, 7.387, 20.355], [5.79, 3.946, 23.911], [1.854, 5.638, 18.035], [8.231, 3.944, 23.954], [1.829, 9.193, 23.536], [4.806, 5.047, 15.373], [0.536, 7.444, 23.903], [5.086, 5.129, 18.016], [8.425, 8.516, 16.747], [5.783, 5.71, 19.775], [7.608, 4.126, 16.684], [0.714, 5.68, 19.815], [0.58, 5.688, 21.946], [9.142, 0.211, 15.022], [1.83, 5.692, 23.534], [7.085, 5.694, 23.535], [9.932, 3.878, 20.297], [4.933, 0.554, 20.204], [5.04, 2.396, 18.104], [9.667, 0.445, 22.43], [3.302, 9.196, 22.15], [2.978, 0.444, 23.965], [3.302, 5.695, 22.148], [0.577, 2.192, 21.948], [8.233, 0.442, 23.957], [4.418, 0.445, 22.441], [2.897, 3.492, 16.184], [10.237, 9.583, 16.253], [1.441, 8.938, 19.917], [3.673, 0.505, 18.591], [4.418, 3.946, 22.439], [1.386, 0.277, 16.38], [1.779, 7.136, 16.667], [3.365, 9.137, 19.053], [0.579, 9.189, 21.948], [8.55, 2.193, 22.142], [1.831, 2.193, 23.534], [2.976, 7.444, 23.963], [8.826, 7.686, 18.575], [4.046, 0.916, 13.75], [9.61, 1.347, 13.312], [10.459, 6.036, 13.494], [4.165, 4.942, 11.875], [8.756, 3.878, 18.418], [7.772, 9.58, 19.492], [4.129, 8.651, 14.211], [3.306, 8.12, 16.405], [0.981, 0.594, 12.139], [9.611, 5.864, 18.354], [2.405, 2.081, 18.197], [2.503, 2.024, 12.938], [3.269, 4.078, 18.455], [6.244, 10.235, 14.422], [7.199, 10.313, 16.327], [3.412, 3.886, 13.598], [9.916, 7.556, 20.303], [0.5, 8.512, 18.05], [5.984, 2.109, 15.273]]}, "structure_after_r2SCAN": {"cell_angstrom": [10.5, 10.5, 29.0], "elements": "O O Si O O O O O O O Si O O O Si Si O O Si Si O O Si Si O O Si O Si Si O Si Si Si Si Si O Si Si O Si O Si O O O O O Si O O O O O O Si O O O O O O O Si O O Si O O O O O O Hf Hf Hf O O O Hf O O O O O Hf O O O Hf Hf Hf O O O Hf O O O O O Hf O O O O O O O Hf O O O O Hf O Hf O O Hf Hf O O O Hf O O O O O Hf O Hf Hf Hf Hf O Hf O O O Hf O Hf O Yb Ba Yb Yb O Ba O O O O Yb Yb O Yb O O O O", "tags": "1010001011010010111101101000001110001111111110101111000010000010000101112211222121112211111212222121121221212212111112122111222222211112111222211111111111111111111", "positions_angstrom": [[8.55, 8.872, 9.891], [10.096, 2.97, 5.959], [1.203, 9.758, 11.209], [10.276, 7.886, 8.082], [8.275, 9.634, 7.439], [0.673, 5.413, 7.201], [8.587, 5.147, 10.136], [6.567, 9.819, 5.294], [0.972, 6.26, 9.648], [1.064, 2.444, 14.323], [7.968, 6.648, 6.308], [5.696, 6.414, 12.755], [10.433, 0.871, 7.504], [6.603, 4.826, 8.3], [6.397, 7.419, 11.728], [10.237, 1.318, 5.949], [2.531, 5.9, 14.896], [8.789, 0.117, 11.976], [9.047, 0.527, 18.964], [1.502, 4.946, 10.432], [8.426, 7.992, 5.452], [3.561, 2.587, 11.072], [5.851, 1.169, 13.89], [3.906, 7.888, 7.858], [3.734, 6.7, 10.794], [9.047, 0.356, 5.324], [1.273, 0.52, 8.334], [5.052, 3.951, 6.478], [8.095, 9.594, 5.826], [8.754, 8.41, 8.391], [6.399, 4.106, 11.016], [3.908, 8.263, 10.753], [3.122, 2.73, 9.539], [2.573, 0.771, 5.795], [4.541, 2.48, 6.929], [5.128, 10.182, 5.959], [2.669, 9.066, 11.495], [7.401, 2.892, 11.783], [8.875, 9.13, 11.461], [7.878, 8.01, 12.185], [6.997, 5.196, 9.844], [5.329, 8.676, 11.508], [3.611, 4.675, 14.881], [2.678, 4.31, 9.482], [1.992, 5.194, 11.926], [2.347, 10.496, 7.23], [6.331, 1.858, 12.442], [4.578, 6.407, 7.709], [9.357, 3.719, 9.926], [0.285, 3.838, 10.664], [6.505, 6.658, 10.278], [8.342, 2.556, 10.438], [7.896, 7.128, 7.877], [5.435, 1.147, 6.641], [3.135, 2.264, 6.133], [9.962, 4.317, 6.921], [9.537, 0.399, 17.442], [4.354, 2.448, 8.536], [2.32, 7.533, 7.619], [6.473, 6.124, 5.951], [8.878, 5.3, 6.198], [1.109, 0.936, 5.114], [4.022, 8.74, 9.221], [0.96, 6.769, 8.094], [9.624, 3.639, 8.368], [4.681, 8.892, 6.844], [5.628, 5.337, 7.102], [1.855, 1.859, 9.042], [3.78, 10.468, 5.035], [10.501, 8.69, 11.668], [8.533, 3.203, 12.882], [1.027, 10.016, 9.597], [6.302, 5.783, 21.732], [7.557, 2.281, 23.313], [1.32, 2.329, 19.619], [6.425, 2.586, 19.691], [9.026, 5.786, 21.919], [6.303, 2.282, 21.731], [6.265, 0.533, 23.688], [6.147, 3.804, 16.336], [6.264, 7.538, 23.688], [2.312, 4.036, 19.873], [2.429, 7.214, 19.996], [0.827, 8.056, 15.152], [1.01, 4.034, 23.68], [10.142, 7.534, 22.206], [10.878, 2.772, 17.739], [8.146, 1.874, 18.955], [5.028, 4.053, 20.118], [1.607, 2.283, 16.28], [6.098, 9.096, 19.427], [7.559, 9.28, 23.313], [10.278, 0.695, 20.01], [3.778, 2.284, 21.928], [6.306, 9.279, 21.73], [10.14, 4.034, 22.205], [1.011, 0.533, 23.681], [2.445, 0.574, 19.796], [9.027, 9.283, 21.92], [7.532, 4.286, 19.586], [5.937, 10.117, 17.626], [4.89, 7.536, 22.218], [7.334, 7.349, 18.864], [8.707, 7.532, 23.736], [3.452, 4.034, 23.74], [5.192, 7.459, 20.156], [6.264, 4.036, 23.688], [2.186, 5.647, 17.831], [8.705, 4.034, 23.732], [2.302, 9.283, 23.313], [5.141, 5.09, 15.175], [1.01, 7.534, 23.681], [5.492, 5.204, 17.815], [8.834, 8.604, 16.604], [6.204, 5.802, 19.56], [7.989, 4.097, 16.476], [1.12, 5.751, 19.613], [1.053, 5.778, 21.724], [9.451, 0.244, 14.892], [2.304, 5.782, 23.312], [7.559, 5.784, 23.313], [10.349, 3.983, 20.097], [5.369, 0.673, 20.009], [5.429, 2.493, 17.913], [10.14, 0.535, 22.207], [3.775, 9.286, 21.928], [3.451, 0.534, 23.743], [3.776, 5.785, 21.926], [1.05, 2.282, 21.726], [8.706, 0.532, 23.735], [4.891, 0.535, 22.219], [3.208, 3.591, 16.047], [10.637, 9.681, 16.105], [1.904, 9.013, 19.724], [4.098, 0.602, 18.408], [4.892, 4.036, 22.216], [1.771, 0.36, 16.21], [2.074, 7.172, 16.529], [3.859, 9.247, 18.94], [1.052, 9.279, 21.726], [9.023, 2.283, 21.919], [2.304, 2.283, 23.312], [3.45, 7.534, 23.741], [9.23, 7.773, 18.412], [4.258, 0.855, 13.761], [9.831, 1.458, 13.244], [10.71, 6.32, 13.356], [4.286, 4.953, 11.771], [9.154, 3.981, 18.227], [8.168, 9.692, 19.288], [4.564, 8.515, 14.277], [3.631, 8.123, 16.43], [1.141, 0.609, 12.114], [10.007, 5.968, 18.133], [2.807, 2.16, 18.028], [2.724, 1.992, 12.926], [3.665, 4.149, 18.285], [6.553, 10.254, 14.324], [7.607, 10.378, 16.172], [3.657, 3.874, 13.478], [10.345, 7.628, 20.106], [0.902, 8.6, 17.869], [6.24, 2.139, 15.148]]}, "run_times": ["melt and quench of 2 cells with the learned potential PET-MAD, 64 runs (163 atoms): 3,443 to 9,035 s each on 4 vCPUs (AMD EPYC, Intel Xeon).", "r²SCAN relaxation in VASP, 128 runs (163 atoms): 1,469 to 5,126 s each on 16 vCPUs (AMD EPYC, Intel Xeon).", "HSE06 single point in VASP, 4 runs (163 atoms): 1,320 to 2,649 s each on 16 vCPUs (AMD EPYC, Intel Xeon)."]}